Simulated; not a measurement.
{"formula": "IrPt2Ag", "space_group": "R-3m", "property": "optical response and colour of a metal", "method": {"name": "r²SCAN", "program": "dft", "known_error": "In our tests on 21 metals, its reflectance near 633 nm missed the measured one by 4 percentage points in the median, but by 19 to 28 in copper, TiN and AuAl₂, and in an earlier test by 38 in VN."}, "notes": ["The spectrum is that of independent particles, without local fields or spin–orbit coupling. The free electrons' damping isn't calculated, but taken as 0.1 eV. The transitions between bands are smeared by 0.1 eV, and their lifetimes, which would smooth peaks and dips, are left out.", "A reflectance is a flat surface's at normal incidence, and the colour is that of its mirror reflection in daylight. They and ε are means over polarisations. The film is free-standing and has that mean ε, and the sunlight is AM1.5G. The sphere is far smaller than the wavelength, and a value for a range is a mean over photon energy.", "r²SCAN puts the filled d bands of Ag too high, so any transitions from them begin too low, in a true metal by some tenths of an eV.", "The lowest plasmon is taken as the first energy at which ε₁ rises through zero with an ε₂ under 2, or under 5 if that zero is sharp."], "structure": {"cell": {"a": 2.766, "c": 27.83}, "sites": [["Ir", "3a", 0, 0, 0], ["Pt", "6c", 0, 0, 0.2533], ["Ag", "3b", 0, 0, 0.5]], "relaxed_in": "r²SCAN", "starting_structure": "a calculated one from the Alexandria database"}, "values": {"unscreened_plasma_energy_of_free_electrons_eV": 5.92, "least_unscreened_plasma_energy_over_polarisations_eV": 3.92, "polarisation_of_plasmon_and_onset": "across c", "lowest_plasmon_eV": null, "interband_onset_eV": null, "reflectance_percent": {"450 nm": 68, "550 nm": 71, "633 nm": 72, "650 nm": 73}, "permittivity_at_633_nm": {"ε1": -16, "ε2": 22}, "interband_ε2": {"0.5 eV": 170, "0.75 eV": 123, "1 eV": 74, "1.25 eV": 39, "1.5 eV": 28, "2 eV": 21, "3 eV": 11, "5 eV": 4.9}, "plasmonic_quality_−ε1/ε2_at_633_nm": 0.73, "colour_CIELAB": {"L*": 87, "a*": -1, "b*": 3, "C*": 3}, "sunlight_absorbed_by_an_opaque_piece_percent": 23, "daylight_through_a_10_nm_film_percent": 18, "width_of_hyperbolic_range_eV": 0.0, "absorption_of_a_small_sphere_in_water_um2_per_um3": {"400 to 700 nm": 13, "700 to 1350 nm": 2.1}, "mean_interband_ε2_from_800_to_2500_nm": 80}, "ground_state": {"method": "r²SCAN", "program": "dft", "energy_above_hull_meV_per_atom": 92, "magnetic_order": "none"}, "notes_on_the_results": {"notes": ["The free electrons' plasma energy is 5.92 eV (6.7 across c and 3.9 along c). The plasmon is given for light polarised across c, where the crystal conducts best. That polarisation's ε₁ first rises through zero at 6.80 eV, but with an ε₂ of 3.7 that is too damped to count as a plasmon. With such a loss a zero counts only if its width is under a fifth of its energy, and this one's width is 3.85 eV. That polarisation has no plasmon up to 24 eV.", "For light polarised across c, the ε₂ of the transitions between bands is already over 1 at 0.3 eV, the lowest energy that is looked at, so no onset is given.", "At 633 nm, depending on the polarisation, it reflects 75% across c and 67% along c, a contrast of 8 points.", "The absorption of a small sphere of it in water has no strong, clear peak between 0.5 and 5 eV, but rises to 108 μm² per μm³ by 5 eV. The sphere's plasmon needs ε₁ near −3.5 and a small ε₂.", "From 0.3 eV, the lowest energy that is looked at, to 0.55 eV, ε₁ is negative for one polarisation and positive for another, and that is the widest of several such stretches. But to count as hyperbolic it has to be larger in size than ε₂ in both, and no such range is 0.05 eV wide. Within that stretch it comes nearest at 0.37 eV, where ε is −283 + 323i across c and 39 + 215i along c."]}, "run_times": {"this_property": ["r²SCAN single point with independent-particle optics (4 atoms, 1,024 k-points, 73 bands, k·p interpolation between the k-points): 67 s on 4 vCPUs (Intel Xeon)."]}}